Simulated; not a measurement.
{"formula": "In2AsP", "space_group": "R3m", "property": "relaxed structure and formation energy", "method": {"name": "r²SCAN+rVV10", "program": "dft", "known_error": "On compounds with a large volume per atom in our tests, it missed measured formation enthalpies by 0.06 eV per atom and volumes by 1.7% on average. Its competing phases and elements may have used one too. Put on one zero, their energies agreed within 0.13 meV per atom in nine of ten, but about one magnetic run in fifty ended in another state."}, "notes": ["A learned potential took the relaxation's first steps, and DFT finished it. No distortion of lower symmetry was looked for, except any that an order of spins or orbitals brings, so the crystal may be unstable against one.", "The hull is built from a list of measured and predicted phases of these elements, in the same method. Most of those were relaxed by a learned potential and then loosely by DFT, which in a few left the potential's cell as it was.", "A label such as In1 counts that element's sites, in the structure's order.", "The formation energy is relative to fcc In, grey As and black P (measured enthalpies usually start from red P or else from white P, which lies higher).", "The relaxed crystal is itself among the listed phases, one from the Materials Project."], "caution": "Some of these results are doubtful; see the notes after them.", "values": {"formation_energy_eV_per_atom": -0.35, "energy_above_hull_meV_per_atom": 6, "cohesive_energy_eV_per_atom": 3.33, "band_gap_eV": 0.52, "gap_is_direct": true, "least_direct_gap_eV": 0.52, "density_g_per_cm3": 5.2, "volume_Å3_per_atom": 26.77, "magnetic_order": "none", "dimensions_of_bonding": 3, "is_polar": true, "nearest_neighbours_Å": {"In–P": 2.55, "In–As": 2.61}, "neighbours": {"In1": "1 P at 2.55 Å and 3 As at 2.61 Å [InPAs₃ tetrahedron]", "In2": "3 P at 2.57 Å and 1 As at 2.63 Å [InP₃As tetrahedron]", "As": "4 In (3 at 2.61 and 1 at 2.63 Å)", "P": "4 In (1 at 2.55 and 3 at 2.57 Å)"}, "lowest_mixture_of_other_formulas": [{"formula": "InAs", "space_group": "F-43m", "share_of_atoms": 0.5, "formation_energy_eV_per_atom": -0.36, "structure_is_from": "the Materials Project"}, {"formula": "InP", "space_group": "F-43m", "share_of_atoms": 0.5, "formation_energy_eV_per_atom": -0.353, "structure_is_from": "the Materials Project"}], "energy_above_that_mixture_meV_per_atom": 6}, "structure": {"cell": {"a": 4.23, "c": 20.728}, "sites": [["In", "3a", 0, 0, 0], ["In", "3a", 0, 0, 0.4955], ["As", "3a", 0, 0, 0.6224], ["P", "3a", 0, 0, 0.1231]], "relaxed_in": "r²SCAN+rVV10", "before_relaxation": {"source": "a calculated one from the Alexandria database", "space_group": "R3m", "cell": {"a": 4.289, "c": 21.021}, "sites": [["In", "3a", 0, 0, 0], ["In", "3a", 0, 0, 0.4951], ["As", "3a", 0, 0, 0.6221], ["P", "3a", 0, 0, 0.1228]]}}, "notes_on_the_results": {"notes": ["With a gap as narrow as this crystal's, r²SCAN+rVV10 can put the wrong valley lowest, as it does in Ge.", "Through its 3 As and 1 P, In1 shares corners with 12 In (In–P/As–In 108 to 111°). Through its 1 As and 3 P, In2 shares corners with 12 In (In–P/As–In 108 to 111°).", "Another structure of this formula, one from Alexandria in space group I-42d, lies 4 meV per atom below the crystal, which counts as a tie, and has nearly the same volume.", "No moments survive from a start with parallel spins.", "The band gap is direct, at Γ.", "At its size, the gap in r²SCAN+rVV10 is typically 20 to 40% too narrow, by our tests, and can be under half the real one."]}, "run_times": {"relaxation_and_ground_state": ["The learned potential PET-MAD, first guess at the structure, which DFT may not use (4 atoms): 14 s on 4 vCPUs (AMD EPYC).", "r²SCAN+rVV10 single point, 2 runs (4 atoms): 6 s (108 k-points, spin-polarised) and 8 s (392 k-points) on 4 vCPUs (AMD EPYC).", "r²SCAN+rVV10 relaxation (4 atoms, 196 k-points, 5 steps): 14 s on 4 vCPUs (AMD EPYC).", "r²SCAN+rVV10 single point with band energies, 4 runs (4 atoms, 242 k-points): from 5 s (bands at 19 k-points) to 12 s (bands at 150 k-points) on 4 vCPUs (AMD EPYC), summing to 33 s.", "Together these used 5.0 vCPU-minutes."]}}